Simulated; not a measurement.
{"formula": "Zn3Ga2Sn", "space_group": "C2/m", "property": "relaxed structure and formation energy", "method": {"name": "r²SCAN", "program": "dft", "known_error": "On alloys and other crystals with few anions or none in our tests, it missed measured formation enthalpies by 0.05 eV per atom and volumes by 1.5% on average. Its competing phases and elements may have used any of our builds. Put on one zero, their energies agreed within 0.13 meV per atom in nine of ten, but about one magnetic run in fifty ended in another state."}, "notes": ["A learned potential took the relaxation's first steps, and DFT finished it. No distortion of lower symmetry was looked for, except any that an order of spins or orbitals brings, so the crystal may be unstable against one.", "The values with spin–orbit coupling rest on a further run, with no atom moved. All the others leave it out.", "The hull is built from a list of measured and predicted phases of these elements, in the same method. Most of those were relaxed by a learned potential and then loosely by DFT, which in a few left the potential's cell as it was.", "The states at the Fermi level are averaged over about 0.1 eV.", "A label such as Zn1 counts that element's sites, in the structure's order.", "The formation energy is relative to hcp Zn, α-Ga and grey Sn.", "Our list of phases has no other structure of this formula, so none was compared.", "r²SCAN puts grey tin, the reference for Sn, about 0.1 eV per atom too far below white tin, the metal (against the real difference in Mehl et al., arXiv:2010.07168). So a metal's formation energy can be about 0.1 eV too high for each Sn atom, as our fit to measured intermetallics also finds, with a wide scatter. That changes its energy above the hull only where elemental Sn is a competing phase."], "caution": "Some of these results are doubtful; see the notes after them.", "structure": {"cell": {"a": 11.819, "b": 3.876, "c": 10.765, "beta": 115.78}, "sites": [["Zn", "4i", 0.049, 0, 0.4064], ["Zn", "4i", 0.2908, 0, 0.5972], ["Zn", "4i", 0.3758, 0, 0.4026], ["Ga", "4i", 0.2094, 0, 0.7891], ["Ga", "4i", 0.5241, 0, 0.7856], ["Sn", "4i", 0.1273, 0, 0.009]], "relaxed_in": "r²SCAN", "before_relaxation": {"source": "a calculated one from the Alexandria database", "space_group": "C2/m", "cell": {"a": 12.038, "b": 3.873, "c": 10.201, "beta": 108.28}, "sites": [["Zn", "4i", 0.0588, 0, 0.3973], ["Zn", "4i", 0.2813, 0, 0.6022], ["Zn", "4i", 0.3888, 0, 0.4047], ["Ga", "4i", 0.1721, 0, 0.791], ["Ga", "4i", 0.4982, 0, 0.815], ["Sn", "4i", 0.141, 0, 0.0599]]}}, "values": {"formation_energy_eV_per_atom": 0.105, "energy_above_hull_meV_per_atom": 105, "cohesive_energy_eV_per_atom": 2.12, "band_gap_eV": 0.0, "states_at_fermi_level_per_eV_per_atom": 0.37, "unenhanced_sommerfeld_coefficient_mJ_per_K2_per_mol_of_atoms": 0.86, "density_g_per_cm3": 6.8, "volume_Å3_per_atom": 18.5, "magnetic_order": "none", "formation_energy_with_spin_orbit_eV_per_atom": 0.106, "band_gap_with_spin_orbit_eV": 0.0, "states_at_fermi_level_with_spin_orbit_per_eV_per_atom": 0.37, "dimensions_of_bonding": 3, "is_polar": false, "nearest_neighbours_Å": {"Zn–Ga": 2.62, "Zn–Zn": 2.68, "Ga–Sn": 2.91}, "neighbours": {"Zn1": "8 Zn at 2.68 to 2.81 Å and 3 Ga (2 at 2.69 and 1 at 2.86 Å)", "Zn2": "2 Ga at 2.62 and 2.63 Å and 8 Zn at 2.69 to 2.76 Å", "Zn3": "8 Zn at 2.68 to 2.81 Å and 3 Ga (2 at 2.69 and 1 at 2.76 Å)", "Ga1": "4 Zn (1 at 2.63, 2 at 2.69 and 1 at 2.86 Å), 2 Ga at 2.91 Å and 3 Sn at 2.92 Å", "Ga2": "4 Zn (1 at 2.62, 2 at 2.69 and 1 at 2.76 Å), 2 Sn at 2.91 Å and 2 Ga at 2.91 Å", "Sn": "5 Ga (2 at 2.91 and 3 at 2.92 Å) and 1 Sn at 2.93 Å"}, "shortest_distances_of_other_pairs_Å": {"Zn–Sn": 3.97}, "lowest_mixture_of_other_formulas": [{"formula": "Zn", "share_of_atoms": 0.5}, {"formula": "Ga", "share_of_atoms": 0.333}, {"formula": "Sn", "share_of_atoms": 0.167}], "energy_above_that_mixture_meV_per_atom": 105}, "notes_on_the_results": {"notes": ["The crystal's relaxation moved far from the starting structure.", "No lower state came from starting with parallel spins."]}, "run_times": {"relaxation_and_ground_state": ["The learned potential PET-MAD, first guess at the structure, which DFT may not use (12 atoms): 14 s on 4 vCPUs (AMD EPYC).", "r²SCAN single point, 2 runs (12 atoms): 14 s (48 k-points, spin-polarised) and 14 s (162 k-points, light settings) on 4 vCPUs (AMD EPYC).", "r²SCAN single point, 3 runs (12 atoms): from 9 s (162 k-points, spin-polarised, light settings) to 12 s (432 k-points) on 16 vCPUs (AMD EPYC), summing to 30 s.", "r²SCAN relaxation, 3 runs (12 atoms): from 12 s (180 k-points, 5 steps) to 26 s (432 k-points, 6 steps) on 16 vCPUs (AMD EPYC), summing to 60 s.", "r²SCAN single point with band energies (12 atoms, 240 k-points, bands at 283 k-points): 23 s on 16 vCPUs (AMD EPYC).", "r²SCAN single point with density of states (12 atoms, 135 k-points, 1,080-point k-mesh for the density of states): 19 s on 16 vCPUs (AMD EPYC).", "r²SCAN+SOC single point with density of states (12 atoms, 135 k-points, 1,080-point k-mesh for the density of states): 81 s on 16 vCPUs (AMD EPYC).", "Together these used 60 vCPU-minutes."]}}